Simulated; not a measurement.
{"title": "Selective deposition: Ru(tmm)(CO)₃ [tricarbonyl(trimethylenemethane)ruthenium] on a layer of the inhibitor Hacac [acetylacetone (enol)] on bare Co(0001)", "layer": {"each_molecule_binds_by": "Hacac → C₅H₇O₂* + ½ H₂", "molecules_in_the_full_cell": 4, "molecules_per_nm2": 2.7, "note": "The layer is taken as given here, whether or not it would form and last at a process's temperature."}, "notation": "A star marks what is bound to the surface, and an inhibitor's group is written as its formula in square brackets.", "series": [{"series": "Selective deposition: Ru(tmm)(CO)₃ [tricarbonyl(trimethylenemethane)ruthenium] on a layer of Hacac [acetylacetone (enol)] on each surface", "what_changes": "the surface"}, {"series": "Selective deposition: each precursor on a layer of Hacac [acetylacetone (enol)] on bare Co(0001)", "what_changes": "the precursor"}, {"series": "Selective deposition: Ru(tmm)(CO)₃ [tricarbonyl(trimethylenemethane)ruthenium] on a layer of each inhibitor on bare Co(0001)", "what_changes": "the inhibitor"}], "method": {"slab": "The slab was cut from the bulk crystal, with 4 atomic layers. The lowest 2 are held at the bulk's places. Its pattern was then repeated in a wider cell. Learned potentials proposed the layer's packing. For this record DFT relaxed all but the 56 held atoms of the slab's 168 (Co₁₁₂C₂₀H₂₈O₈), in a periodic cell of 13.03 by 13.03 Å at 120° (1.47 nm²) that is 27.5 Å high. Those atoms and that height are the full layer's.", "dft": "Plane-wave PAW DFT, with a cutoff of 540 eV (around which the plane waves fade out), a 2×2 mesh of k-points shifted from Γ by 0.5 and 0.5 of a step, Gaussian smearing of 0.2 eV and a dipole correction. Each gas is one molecule in a box, at the same cutoff. Structures were converged on r²SCAN+rVV10's own forces, to 0.05 eV/Å, or at worst 0.1, unless a doubt says otherwise, by our optimiser, in which a learned potential only chooses the next point. Each energy is then a single point with a search for lower electronic states, magnetic ones included. That search keeps the slab's magnetic order. The values in optB88-vdW and rev-vdW-DF2 are such single points on r²SCAN+rVV10's structures, and not those methods' own minima or saddles.", "search": "The structures were proposed by the potential PET-MAD (PET-MAD-S 1.6, learned from r²SCAN without spin), with D3(BJ) added. It binds molecules too strongly to a magnet, so its paths are less sure here. For binding, the whole precursor was dropped on the layer from up to 32 starts, and the lowest were briefly annealed with the layer. A reaction's own start counts as bound too, unless the potential's way in to it has a hump that would hinder it. A lower start behind such a hump is noted, or listed as a reaction if it binds by over 1.8 eV. Each search's energies count from the lowest, in DFT, of a few forms of the layer alone, among them any lower one that it had itself made. These reactions were searched, unless a note says otherwise: the sort that is fastest on the clean face and up to two others, at the roomiest places that the layer leaves, and the likeliest of a few sorts of attack on the inhibitor. For each, the precursor was lowered into the layer from up to 32 starts, held with its bonds half made, and annealed. The lowest structures were climbed to saddles, or scanned along those bonds. Where the top was low, the precursor was also drawn back out by stages, to look for a higher point on its way in. DFT then converged the best path's top and its products, but didn't follow the path between them. A saddle has a negative curvature in DFT along the reacting bonds, and may have soft unstable motions besides. Where none was reached, the top is a structure that springs held, without the springs' energy, which can lie above or below the true saddle. Where the way in has a top too, the values are for the one whose free energy at 500 K is estimated to be higher, and each rate takes whichever is higher by its own method and temperature. A second learned potential also annealed some of the best structures, and its structure is used where DFT found that clearly lower. Where that had lowered a saddle much, its products were also relaxed from there, and are given if they're clearly lower. A lower pose or path, or another reaction altogether, may exist.", "warnings": "The optimiser's points go through the program's interface for dynamics, which can warn of a trajectory's energy whenever the search jumps to an unrelated structure. A real change of electronic state at a given structure shows against its single point, and is then listed as a doubt.", "states": "All of these are r²SCAN+rVV10's, unless a key names another method. An atom's number is its place in the cell, and a bonded neighbour is any atom within about 1.3 times the sum of the covalent radii, which at a saddle can be a mere contact. Energies count from the surface before the step, with any arriving gas far away. Atoms' moments are Hirshfeld's. The dipole is the whole cell's, and is positive where its positive end is on top. The room above a site is the mean distance to the inhibitors' nearest heavy atom from points 1.5, 3 and 4.5 Å above it, each counted up to 6 Å. Positions are those of the precursor and the atoms that hold it, with the vacuum along +z.", "rates": "Rates are by transition-state theory, from each named method's energies on r²SCAN+rVV10's structures, with a value for each temperature. The spread is the range of the methods' logarithms. rev-vdW-DF2 and optB88-vdW are close kin, so their agreement shows little. Gases are ideal, with their translation, rigid rotation, symmetry number and spin. Estimated vibrations come from a rule of ours, which turns a gas's rigid motions into soft vibrations and is fitted to calculated ones, so their prefactors are only typical ones. On 919 calculated states, most of them outside that fit, it misses the free energy's thermal part by 12% on average (about 13-fold in a rate at 280 °C), and by far more with bulky ligands, so it's shifted to match a like calculated state where there is one. For a bulky precursor that is bonded or reacting on an insulator's layer, that shift instead comes from fits of ours to how tightly its structure is held, made on about 4,000 calculated states. With each face left out in turn, they miss those states' thermal part by 5% on average (about threefold in a rate at 250 °C). They're less sure in the most crowded states, and at a top that is no saddle. On a conductor's layer the same fits are used, and are less sure, since they were made on insulators. They're corrected there by half of their mean miss on the clean face, for that precursor or else for others. Every site is taken to cover 0.2 nm², to match the calculated one, to ignore its neighbours and to trap each molecule that strikes it while it's empty. Desorption follows from that by detailed balance. “At once” marks a constant over kT/h, about 10¹³ s⁻¹, where this theory fails and no spread is given. A reaction's rate is how fast an unreacted site is converted for good, if that were its only reaction. A product can fall back until its by-product leaves, or until a further step uses it up, which is assumed to take a second. Only the time that a site spends unreacted is counted, so a rate can exceed that step's. An H atom that splits off an arriving molecule on a metal is assumed not to return. The rate includes the wait for a molecule, so it can't exceed the collisions, and methods that all reach that limit may still differ on the barrier. Tunnelling, other conformers and a weakly bound molecule's free gliding are left out, so the spread isn't the whole error. These are single steps on an ideal face, and not rates of growth."}, "known_errors": ["This method's transition states missed our check against measurements: r²SCAN+rVV10 put 18 of 19, mostly of small molecules on silicon and metals, lower against the gas than experiments do, and was off by 0.38 eV on average (76% of their mean size, or 3.7 decades in a rate at 250 °C), and rev-vdW-DF2 by 0.30 eV (59%). A second check judged r²SCAN+rVV10's mean errors by pass marks that we fixed beforehand. Its measurements are mostly of small molecules, and its desorptions mostly of weakly bound ones, near 200 K. The 55 free-energy barriers to desorption from metals were 22% off, mostly too high, which passes, but is no better than guessing one value for all (rev-vdW-DF2 was 30% off, mostly too low, and misses). Without Au and Ag r²SCAN+rVV10's error is 32%, which would miss. The 31 on bare oxides and graphite were 18% off, which passes (rev-vdW-DF2 was 29% off, and misses). The 20 prefactors of desorption were 1.5 decades off, mostly too high, which only just passes, but is no better than guessing one value for all. The 16 free-energy barriers to a first reaction on metals were 26% off, mostly too low, which misses (rev-vdW-DF2 was 26% off, mostly too low, and misses). The 14 free-energy barriers to a layer's decomposition on metals were 51% off, mostly too high, which misses, and is no better than guessing one value for all (rev-vdW-DF2 was 50% off, and misses). The worst was four times too high, in a perfect layer that left its fragments no free site, and 3 more layers gave no value. The 10 chances that a precursor reacts at a collision were 4.2 decades off, too high in 8, which misses, and is no better than guessing one value for all (rev-vdW-DF2 was 4.0 decades off, too high in 8, and misses). About half of those references are our estimates from the dose that saturates a face, whereas the calculation is for its best site. The 12 chances that H₂ or CH₄ reacts at a collision with a metal were 1.6 decades off, too high in 12, which passes (rev-vdW-DF2 was 1.0 decades off, too high in 10, and passes). The 43 full layers' densities were 27% off, which misses. On metals the outcome was right for 42 of 43 molecules that react on heating, and 18 of 27 that leave whole, which misses. Another 5 of its slowest cases hadn't ended. No rate was checked for a precursor of Mo, Ru or Hf, on a native oxide, or for any precursor on a layer.", "The layer is one packing in a small periodic cell, on an ideal slab, and a missing molecule repeats in every cell. A real layer has a range of gaps, and boundaries and dirt, and can spread aside to make room. A co-reactant can also change it, as by hydrolysing a silane's remaining ligands. So these numbers don't say whether a real film grows. No barrier in a layer has been checked against a measurement.", "Forty cases on layers were searched again, from another seed and with twice the effort. In r²SCAN+rVV10, 76 bound states moved by 0.06 eV on average (5% of the binding), and three were lower by 0.2 to 0.9 eV. 126 reactions' tops moved by 0.15 eV (13% of their mean distance from the gas's level): 12 were lower by 0.2 to 1.3 eV, and 14 higher by 0.2 to 1.0. So the fastest rate at 250 °C moved over a hundredfold on 17 of 75 faces. Both searches share their potentials and their rules for sites, and can miss the same path.", "Outside the rates, energies are electronic ones, extrapolated to no smearing, with no zero-point, thermal or entropy terms and no spin–orbit coupling. They hold for this slab and coverage, and the slab's size wasn't varied for this case.", "These are calculated steps on ideal slabs, and no forecast of whether or where a film grows, even where the methods agree. A rule that we built on such steps called 22 of 50 published cases of selective deposition rightly (44%), where always saying “no selectivity” gets 25."], "on_the_full_layer": {"the_layer_alone": {"room_above_the_roomiest_site_Å": 2.4, "moments_muB": {"cell": 200.45}, "work_function_eV": 3.16, "cell's_moment_by_method_muB": {"r²SCAN+rVV10": 200.4, "rev-vdW-DF2": 184.0, "optB88-vdW": 183.0}, "dipole_e_Å": 1.63}, "binding": {"value": {"quantity": "adsorption energy of the whole precursor, which is negative where it binds", "eV": {"r²SCAN+rVV10": -0.54, "optB88-vdW": -0.63, "rev-vdW-DF2": -0.44}, "agreement": "The slab's 3 methods with dispersion agree on the sign, and span 0.19 eV, or 35% of r²SCAN+rVV10's value."}, "held_by": "no bond or hydrogen bond, going by distances", "shortest_distances_Å": {"its H to an inhibitor's O": 2.49}, "height_of_its_Ru_above_the_undisturbed_layer's_highest_heavy_atom_Å": 3.4, "bader_charge_of_the_bound_molecule_e": -0.01}, "reactions": [{"sort": "scission of its Ru–CO bond", "equation": "Ru(tmm)(CO)₃ → Ru(tmm)(CO)₂* + CO*"}, {"sort": "scission of one of its C–H bonds", "equation": "Ru(tmm)(CO)₃ → C₇H₅O₃Ru* + H*, by C–H scission"}, {"sort": "an attack at a lone pair of the inhibitor's O", "equation": "[C₅H₇O₂]* + Ru(tmm)(CO)₃ → [C₅H₇O₂]Ru(tmm)(CO)₂* + CO", "outcome": "DFT converged a saddle. On the way in between the inhibitors, the potential found no hump that lay above both its own top of the reaction and a level 1.1 eV under the gas.", "doubts": ["Some of these results are doubtful; see the notes after them."], "values": [{"quantity": "energy of the saddle, from the layer and the gas apart", "eV": {"r²SCAN+rVV10": 1.64, "optB88-vdW": 1.32, "rev-vdW-DF2": 1.76}, "agreement": "The slab's 3 methods with dispersion agree on the sign, and span 0.44 eV, or 27% of r²SCAN+rVV10's value."}, {"quantity": "barrier, from the bound precursor to the saddle", "eV": {"r²SCAN+rVV10": 2.18, "optB88-vdW": 1.95, "rev-vdW-DF2": 2.2}, "agreement": "The slab's 3 methods with dispersion span 0.25 eV, or 11% of r²SCAN+rVV10's value."}, {"quantity": "reaction energy with all the products on the surface, from the layer and the gas apart", "eV": {"r²SCAN+rVV10": 1.27, "optB88-vdW": 0.96, "rev-vdW-DF2": 1.3}, "agreement": "The slab's 3 methods with dispersion agree on the sign, and span 0.34 eV, or 27% of r²SCAN+rVV10's value."}, {"quantity": "reaction energy with its last product in the gas, from the layer and the gas apart", "eV": {"r²SCAN+rVV10": 1.45, "optB88-vdW": 1.17, "rev-vdW-DF2": 1.45}, "agreement": "The slab's 3 methods with dispersion agree on the sign, and span 0.28 eV, or 19% of r²SCAN+rVV10's value."}], "states": [{"state": "the reaction's top", "energy_eV": 1.64, "lengths_Å": {"Ru169–O133": 2.67, "Ru169–C180": 2.62}, "height_of_its_Ru_above_the_undisturbed_layer's_highest_heavy_atom_Å": 2.8, "bonded_neighbours_Å": {"O133": "C131 1.24", "Ru169": "C184 1.87, C182 1.88, C171 2.07, C173 2.14, C172 2.27, C170 2.31", "C180": "O181 1.14"}, "bader_charges_e": {"O133": -1.22, "Ru169": 0.91, "C180": 1.12}, "moments_muB": {"cell": 200.73, "O133": -0.01, "Ru169": 0.0, "C180": 0.0}, "work_function_eV": 3.55, "dipole_e_Å": 1.31}, {"state": "the products on the surface", "energy_eV": 1.27, "lengths_Å": {"Ru169–O133": 2.23, "Ru169–C180": 4.51}, "height_of_its_Ru_above_the_undisturbed_layer's_highest_heavy_atom_Å": 2.7, "bonded_neighbours_Å": {"O133": "C131 1.25, Ru169 2.23", "Ru169": "C184 1.88, C182 1.88, C171 2.07, C173 2.16, C172 2.25, C170 2.28, O133 2.23", "C180": "O181 1.13"}, "bader_charges_e": {"O133": -1.22, "Ru169": 0.94, "C180": 1.2}, "moments_muB": {"cell": 200.45, "O133": 0.01, "Ru169": 0.0, "C180": 0.0}, "work_function_eV": 4.05, "dipole_e_Å": 0.9}, {"state": "the surface without what leaves", "energy_eV": 1.45, "lengths_Å": {"Ru169–O133": 2.23}, "height_of_its_Ru_above_the_undisturbed_layer's_highest_heavy_atom_Å": 2.7, "bonded_neighbours_Å": {"O133": "C131 1.25, Ru169 2.23", "Ru169": "C184 1.87, C182 1.88, C171 2.07, C173 2.16, C172 2.25, C170 2.27, O133 2.23"}, "bader_charges_e": {"O133": -1.22, "Ru169": 0.94}, "moments_muB": {"cell": 200.45, "O133": 0.01, "Ru169": 0.0}, "work_function_eV": 4.06, "dipole_e_Å": 0.89}], "notes_on_the_results": {"doubts": ["Its saddle wasn't followed down to the reactants and the products."]}}], "rates": {"celsius": [150, 250, 350], "gas_pressure_Pa": 10, "log10_collisions_with_a_site_per_second": [4.2, 4.2, 4.1], "the_whole_molecule": {"vibrations": "estimated", "entropy_of_adsorption_J_per_mol_K_at_250_C_and_1_bar": -184, "desorption": {"log10_rate_constant_per_second": {"r²SCAN+rVV10": [12.4, "at once", "at once"], "rev-vdW-DF2": ["at once", "at once", "at once"], "optB88-vdW": [11.4, 12.6, "at once"]}}, "log10_share_of_sites_taken_if_it_did_not_react": {"r²SCAN+rVV10": [-8.2, -9.3, -9.9], "rev-vdW-DF2": [-9.4, -10.2, -10.8], "optB88-vdW": [-7.2, -8.4, -9.2], "spread": [2.2, 1.8, 1.6]}}, "reactions": [{"equation": "Ru(tmm)(CO)₃ → Ru(tmm)(CO)₂* + CO*"}, {"equation": "Ru(tmm)(CO)₃ → C₇H₅O₃Ru* + H*, by C–H scission"}, {"equation": "[C₅H₇O₂]* + Ru(tmm)(CO)₃ → [C₅H₇O₂]Ru(tmm)(CO)₂* + CO, where the inhibitor's group is in square brackets", "vibrations": "estimated", "over_its_transition_state_from_the_bound_molecule": {"log10_prefactor_per_second_at_250_C": 13.4, "log10_rate_constant_per_second": {"r²SCAN+rVV10": [-11.3, -6.5, -3.3], "rev-vdW-DF2": [-11.5, -6.8, -3.5], "optB88-vdW": [-8.5, -4.4, -1.5], "spread": [3.0, 2.4, 2.0]}}, "log10_rate_per_site_per_second_if_it_were_the_only_reaction": {"r²SCAN+rVV10": [-19.5, -15.8, -13.3], "rev-vdW-DF2": [-20.9, -17.0, -14.3], "optB88-vdW": [-15.7, -12.8, -10.7], "spread": [5.2, 4.2, 3.6]}}]}}, "on_the_layer_with_one_molecule_missing": {"the_layer_alone": {"room_above_the_roomiest_site_Å": 3.7, "moments_muB": {"cell": 200.55}, "work_function_eV": 3.43, "cell's_moment_by_method_muB": {"r²SCAN+rVV10": 200.5, "rev-vdW-DF2": 184.7, "optB88-vdW": 183.8}, "dipole_e_Å": 1.41}, "binding": {"doubts": ["Some of these results are doubtful; see the notes after them."], "value": {"quantity": "adsorption energy of the whole precursor, which is negative where it binds", "eV": {"r²SCAN+rVV10": -2.04, "optB88-vdW": -2.3, "rev-vdW-DF2": -2.09}, "agreement": "The slab's 3 methods with dispersion agree on the sign, and span 0.26 eV, or 13% of r²SCAN+rVV10's value."}, "held_by": "bonding of its C to the face's Co, bonding of its Ru to the face's Co and bonding of its O to the face's Co", "shortest_distances_Å": {"its C to the face's Co": 1.95}, "height_of_its_Ru_above_the_undisturbed_layer's_highest_heavy_atom_Å": -0.9, "bader_charge_of_the_bound_molecule_e": -1.7, "notes_on_the_results": {"doubts": ["The search moved inhibitors by up to 1.9 Å across the face, and the energies include that. No barrier to those moves was calculated, so the layer may block more than this shows."]}}, "reactions": [{"sort": "scission of its Ru–CO bond", "equation": "Ru(tmm)(CO)₃ → Ru(tmm)(CO)₂* + CO*"}, {"sort": "scission of one of its C–H bonds", "equation": "Ru(tmm)(CO)₃ → C₇H₅O₃Ru* + H*, by C–H scission", "outcome": "DFT converged a saddle.", "doubts": ["Its product was made from a whole precursor that had reached the metal, by moving one H atom, and no path to that form was searched.", "Some of these results are doubtful; see the notes after them."], "values": [{"quantity": "energy of the saddle, from the layer and the gas apart", "eV": {"r²SCAN+rVV10": -1.37, "optB88-vdW": -1.37, "rev-vdW-DF2": -1.34}, "agreement": "The slab's 3 methods with dispersion agree on the sign, and span 0.03 eV, or 2% of r²SCAN+rVV10's value."}, {"quantity": "barrier, from the bound precursor to the saddle", "eV": {"r²SCAN+rVV10": 0.68, "optB88-vdW": 0.94, "rev-vdW-DF2": 0.75}, "agreement": "The slab's 3 methods with dispersion span 0.26 eV, or 38% of r²SCAN+rVV10's value."}, {"quantity": "that top less the same reaction's on the clean face, each from its own reactants apart, in its own cell and at its own best site, which needn't be the same one", "eV": {"r²SCAN+rVV10": 1.02, "optB88-vdW": 0.6, "rev-vdW-DF2": 0.84}, "agreement": "The slab's 3 methods with dispersion agree on the sign, and span 0.42 eV, or 41% of r²SCAN+rVV10's value."}, {"quantity": "reaction energy with all the products on the surface, from the layer and the gas apart", "eV": {"r²SCAN+rVV10": -1.93, "optB88-vdW": -2.28, "rev-vdW-DF2": -2.09}, "agreement": "The slab's 3 methods with dispersion agree on the sign, and span 0.35 eV, or 18% of r²SCAN+rVV10's value."}], "states": [{"state": "the reaction's top", "energy_eV": -1.37, "lengths_Å": {"C158–H162": 1.66, "H162–Co107": 1.52, "C158–Co107": 1.93}, "height_of_its_Ru_above_the_undisturbed_layer's_highest_heavy_atom_Å": -0.8, "bonded_neighbours_Å": {"Co107": "H162 1.52, C158 1.93, 9 Co at 2.40 to 2.54", "C158": "H163 1.14, C157 1.46, Co107 1.93, Co111 2.01, Co110 2.13", "H162": "Co107 1.52"}, "bader_charges_e": {"Co107": 0.07, "C158": -0.42, "H162": -0.1}, "moments_muB": {"cell": 199.44, "Co107": 1.22, "C158": -0.02, "H162": -0.02}, "work_function_eV": 3.48, "dipole_e_Å": 1.36}, {"state": "the products on the surface", "energy_eV": -1.93, "lengths_Å": {"C158–H162": 3.86, "H162–Co107": 3.05, "C158–Co107": 2.0}, "height_of_its_Ru_above_the_undisturbed_layer's_highest_heavy_atom_Å": -0.8, "bonded_neighbours_Å": {"Co107": "C158 2.00, 9 Co at 2.39 to 2.53", "C158": "H163 1.16, C157 1.46, Co111 1.98, Co107 2.00, Co110 2.05", "H162": "Co103 1.73, Co104 1.73, Co108 1.76"}, "bader_charges_e": {"Co107": 0.18, "C158": -0.51, "H162": -0.38}, "moments_muB": {"cell": 199.81, "Co107": 1.72, "C158": 0.01, "H162": 0.01}, "work_function_eV": 3.44, "dipole_e_Å": 1.39}], "notes_on_the_results": {"doubts": ["Its saddle wasn't followed down to the reactants and the products.", "The search moved inhibitors by up to 2.1 Å across the face, and the energies include that. No barrier to those moves was calculated, so the layer may block more than this shows."]}}, {"sort": "an attack at a lone pair of the inhibitor's O", "equation": "[C₅H₇O₂]* + Ru(tmm)(CO)₃ → [C₅H₇O₂]Ru(tmm)(CO)₂* + CO, where the product has changes beyond this equation (1 more CO parted from the Ru)", "outcome": "No barrier to the change of bonds was calculated, since in the learned potential this path's top lay over 0.4 eV under the gas, and the precursor didn't stay whole at its start.", "doubts": ["Some of these results are doubtful; see the notes after them."], "values": [{"quantity": "reaction energy with all the products on the surface, from the layer and the gas apart", "eV": {"r²SCAN+rVV10": -1.02, "optB88-vdW": -1.16, "rev-vdW-DF2": -1.19}, "agreement": "The slab's 3 methods with dispersion agree on the sign, and span 0.17 eV, or 17% of r²SCAN+rVV10's value."}, {"quantity": "reaction energy with its last product in the gas, from the layer and the gas apart", "eV": {"r²SCAN+rVV10": -0.27, "optB88-vdW": -0.27, "rev-vdW-DF2": -0.24}, "agreement": "The slab's 3 methods with dispersion agree on the sign, and span 0.03 eV, or 11% of r²SCAN+rVV10's value."}], "states": [{"state": "the products on the surface", "energy_eV": -1.02, "lengths_Å": {"Ru155–O129": 2.24, "Ru155–C166": 3.3}, "height_of_its_Ru_above_the_undisturbed_layer's_highest_heavy_atom_Å": -0.6, "bonded_neighbours_Å": {"O129": "C128 1.37, Co90 2.09, Ru155 2.24", "Ru155": "C168 1.95, C157 2.07, C159 2.17, C158 2.19, C156 2.25, O129 2.24, Co90 2.62, Co86 2.79, Co89 2.91", "C166": "O167 1.20, Co86 1.86, Co109 1.93, Co108 2.04"}, "bader_charges_e": {"O129": -1.14, "Ru155": 0.66, "C166": 0.56}, "moments_muB": {"cell": 198.92, "O129": 0.03, "Ru155": 0.01, "C166": -0.09}, "work_function_eV": 3.71, "dipole_e_Å": 1.18}, {"state": "the surface without what leaves", "energy_eV": -0.27, "lengths_Å": {"Ru155–O129": 2.25}, "height_of_its_Ru_above_the_undisturbed_layer's_highest_heavy_atom_Å": -0.9, "bonded_neighbours_Å": {"O129": "C128 1.37, Co90 2.04, Co91 2.20, Ru155 2.25", "Ru155": "C168 1.95, C157 2.07, C158 2.17, C156 2.23, C159 2.24, O129 2.25, Co90 2.56, Co86 2.56, Co89 2.88"}, "bader_charges_e": {"O129": -1.14, "Ru155": 0.61}, "moments_muB": {"cell": 199.96, "O129": 0.04, "Ru155": 0.11}, "work_function_eV": 3.55, "dipole_e_Å": 1.31}], "notes_on_the_results": {"doubts": ["Bonds that the equation doesn't show have changed in the products on the surface (Ru155–C170 parted), and its energy includes that.", "Bonds that the equation doesn't show have changed in the surface without what leaves (Ru155–C170 parted), and its energy includes that."]}}], "rates": {"celsius": [150, 250, 350], "gas_pressure_Pa": 10, "log10_collisions_with_a_site_per_second": [4.2, 4.2, 4.1], "the_whole_molecule": {"vibrations": "estimated", "entropy_of_adsorption_J_per_mol_K_at_250_C_and_1_bar": -215, "desorption": {"log10_prefactor_per_second_at_250_C": 19.2, "arrhenius_activation_energy_eV_at_250_C": {"r²SCAN+rVV10": 2.01, "rev-vdW-DF2": 2.06, "optB88-vdW": 2.27}, "log10_rate_constant_per_second": {"r²SCAN+rVV10": [-4.8, -0.2, 2.9], "rev-vdW-DF2": [-5.3, -0.6, 2.6], "optB88-vdW": [-7.9, -2.7, 0.8], "spread": [3.1, 2.5, 2.1]}}, "log10_share_of_sites_taken_if_it_did_not_react": {"r²SCAN+rVV10": [0.0, 0.0, 0.0], "rev-vdW-DF2": [0.0, 0.0, 0.0], "optB88-vdW": [0.0, 0.0, 0.0], "spread": [0.0, 0.0, 0.0]}}, "reactions": [{"equation": "Ru(tmm)(CO)₃ → Ru(tmm)(CO)₂* + CO*"}, {"equation": "Ru(tmm)(CO)₃ → C₇H₅O₃Ru* + H*, by C–H scission", "note": "By r²SCAN+rVV10 at 150 °C its H could return within a second, so its rate holds only if that H is carried off.", "vibrations": "estimated", "over_its_transition_state_from_the_bound_molecule": {"log10_prefactor_per_second_at_250_C": 12.8, "arrhenius_activation_energy_eV_at_250_C": {"r²SCAN+rVV10": 0.55, "rev-vdW-DF2": 0.62, "optB88-vdW": 0.81}, "log10_rate_constant_per_second": {"r²SCAN+rVV10": [6.2, 7.4, 8.3], "rev-vdW-DF2": [5.4, 6.8, 7.7], "optB88-vdW": [3.1, 4.9, 6.2], "spread": [3.1, 2.5, 2.1]}}, "log10_reverse_rate_constant_per_second": {"r²SCAN+rVV10": [5.9, 7.1, 7.9], "rev-vdW-DF2": [3.6, 5.3, 6.4], "optB88-vdW": [1.6, 3.7, 5.0], "spread": [4.3, 3.4, 2.9]}, "log10_chance_that_a_colliding_molecule_reacts_before_it_leaves": {"r²SCAN+rVV10": [0.0, 0.0, 0.0], "rev-vdW-DF2": [0.0, 0.0, 0.0], "optB88-vdW": [0.0, 0.0, 0.0], "spread": [0.0, 0.0, 0.0]}, "log10_rate_per_site_per_second_if_it_were_the_only_reaction": {"r²SCAN+rVV10": [4.2, 4.2, 4.1], "rev-vdW-DF2": [4.2, 4.2, 4.1], "optB88-vdW": [3.1, 4.1, 4.1], "spread": [1.1, 0.1, 0.0]}}, {"equation": "[C₅H₇O₂]* + Ru(tmm)(CO)₃ → [C₅H₇O₂]Ru(tmm)(CO)₂* + CO, where the inhibitor's group is in square brackets, and the product has changes beyond this equation (1 more CO parted from the Ru)", "note": "No barrier was found on the path to its product.", "vibrations": "estimated", "log10_rate_per_site_per_second_if_it_were_the_only_reaction": {"r²SCAN+rVV10": [-4.4, -0.5, 2.0], "rev-vdW-DF2": [-5.2, -1.2, 1.4], "optB88-vdW": [-7.4, -3.0, 0.0], "spread": [3.0, 2.5, 2.0]}}]}}, "run_times": ["annealing of the layer with the learned potential PET-MAD and D3(BJ), 2 runs (154 to 168 atoms): 411 to 652 s each on 16 vCPUs (Intel Xeon).", "search for the precursor's poses on the layer with the learned potential PET-MAD and D3(BJ), 2 runs (171 to 185 atoms): 1,200 to 1,280 s each on 16 vCPUs (AMD EPYC).", "search for the precursor's reaction in the layer with the learned potential PET-MAD and D3(BJ), 6 runs (171 to 185 atoms): 3,335 to 6,336 s each on 16 vCPUs (AMD EPYC, Intel Xeon).", "r²SCAN+rVV10 relaxation of a molecule in the DFT code, with the learned potential PET-MAD choosing the steps, 2 runs (2 to 17 atoms): 14 to 42 s each on 8 vCPUs (AMD EPYC).", "r²SCAN+rVV10 single point of a molecule in the DFT code, with a search for lower electronic states, 2 runs (2 to 17 atoms): 18 to 45 s each on 8 vCPUs (AMD EPYC).", "r²SCAN+rVV10 relaxation, with the learned potential PET-MAD choosing the steps, 28 runs (154 to 185 atoms): 477 to 5,224 s each on 32 vCPUs (AMD EPYC, Intel Xeon).", "anneals by molecular dynamics, and relaxations with a learned potential, and not DFT, 9 runs (171 to 185 atoms): 142 to 301 s each on one shared H100.", "r²SCAN+rVV10 single point, with a search for lower electronic states, 19 runs (154 to 185 atoms): 551 to 1,665 s each on 32 vCPUs (AMD EPYC, Intel Xeon).", "r²SCAN+rVV10 search for a saddle in the DFT code, with the learned potential PET-MAD choosing the steps, 10 runs (171 to 185 atoms): 1,309 to 20,595 s each on 32 vCPUs (AMD EPYC, Intel Xeon).", "r²SCAN+rVV10 held relaxation, with the learned potential PET-MAD choosing the steps (185 atoms): 1,455 s on 32 vCPUs (AMD EPYC).", "rev-vdW-DF2 single point, with a search for lower electronic states, 18 runs (154 to 185 atoms): 260 to 1,149 s each on 32 vCPUs (AMD EPYC, Intel Xeon).", "optB88-vdW single point, with a search for lower electronic states, 18 runs (154 to 185 atoms): 233 to 1,372 s each on 32 vCPUs (AMD EPYC, Intel Xeon).", "rev-vdW-DF2 single point of a molecule in the DFT code, with a search for lower electronic states, 2 runs (2 to 17 atoms): 12 to 36 s each on 8 vCPUs (AMD EPYC).", "optB88-vdW single point of a molecule in the DFT code, with a search for lower electronic states, 2 runs (2 to 17 atoms): 10 to 38 s each on 8 vCPUs (AMD EPYC)."]}